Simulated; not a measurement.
{"formula": "SnSe", "space_group": "I4mm", "property": "refractive index and optical absorption", "method": {"name": "r²SCAN+rVV10 by independent particles, moved to HSE06's gap, without excitons, local fields, phonons or spin–orbit coupling", "program": "dft", "known_error": "In our test on PbTe, whose gap spin–orbit coupling nearly closes, this method falsely made it a solar cell of 28% efficiency."}, "notes": ["Coordinates of k are in the reciprocal axes of the conventional cell.", "The remaining notes are on the crystal's structure and ground state.", "With spin–orbit coupling a gap in r²SCAN+rVV10 is usually too narrow, so it needn't be nearer the real one than the gap without."], "caution": "Some of these results are doubtful; see the notes after them.", "structure": {"cell": {"a": 4.234, "c": 6.007}, "sites": [["Sn", "2a", 0, 0, 0], ["Se", "2a", 0, 0, 0.4782]], "relaxed_in": "r²SCAN+rVV10", "starting_structure": "a calculated one from the Open Quantum Materials Database"}, "values": {"refractive_index_at_long_wavelengths": 6.94, "electronic_permittivity": 48.2, "refractive_index_at_589_nm": 5.22, "refractive_index_at_589_nm_by_polarisation": {"across c": 5.24, "along c": 5.19}, "birefringence_at_long_wavelengths": 0.379, "birefringence_at_589_nm": 0.05, "abbe_number": null, "onset_of_direct_absorption_at_1_per_μm_eV": 0.29, "onset_above_band_gap_eV": 0.01, "onset_of_direct_absorption_at_10_per_μm_eV": 0.36, "direct_absorption_at_589_nm_per_μm": 82, "efficiency_of_an_ideal_solar_cell_0.5_μm_thick_by_direct_absorption_percent": 4.2}, "measured": ["Measured on SnSe (Pnma): electronic permittivity 16 (single crystal, along c, 295 K, far-infrared reflectance).", "Measured on SnSe (Pnma): refractive index 3.595 (extrapolated to infinite wavelength).", "Measured on SnSe (Pnma): refractive index 3.8 (at 589 nm).", "Measured on SnSe (orthorhombic distorted rock salt, Pnma): refractive index 3.9 (300 K)."], "ground_state": {"method": "r²SCAN+rVV10", "program": "dft", "energy_above_hull_meV_per_atom": 40, "magnetic_order": "none"}, "notes_on_the_results": {"notes": ["Spin–orbit coupling takes much of HSE06's gap, so this spectrum, which lacks it, may be far from the real one.", "Every transition is moved up by 0.04 eV, which makes the least direct gap 0.29 eV, as in HSE06. That is also its band gap, to within 0.02 eV.", "The transition across r²SCAN+rVV10's least direct gap, at a point near k = (0.52, 0, 0.42), is allowed: its Kane energy 2|p|²/m is 3.10 eV, as a mean over polarisations (2.6 across c and 4.0 along c).", "Up to 7 eV, the mean ε₂, smoothed by 0.1 eV, has peaks of 28 at 0.4 eV and 40 at 2.3 eV.", "Light of 589 nm lies above the direct gap, so the index there is the real part of a complex one, which we haven't tested and which can change fast with the wavelength. The mean index doesn't rise from 656 nm to 486, where it is 5.73 and 3.94, so it has no Abbe number.", "Sunlight (AM1.5G) offers 69.0 mA/cm² above the band gap of 0.28 eV, of which a film 500 nm thick on a mirror, with no reflection at its front, absorbs 69.0. With only the radiative loss of a perfect absorber with that gap, a film's efficiency would be 4.2%.", "Spin–orbit coupling, which is left out, narrows the least direct gap by 0.20 eV, and may move the onsets by as much. A solar cell's efficiency could be far from this one.", "Spin–orbit coupling may invert these bands, which would make this spectrum's edge false.", "The onsets share the error of HSE06's gap. In our tests on 27 semiconductors to which it gave under 1 eV, HSE06 missed the measured gap by 0.2 eV on average.", "The remaining notes are on the crystal's structure and ground state.", "The crystal's relaxation moved far from the starting structure.", "The crystal's relaxation began in space group Aem2 with 4 atoms in the primitive cell, and ended within 0.03 Å of the higher symmetry of space group I4mm.", "The crystal lies 40 meV per atom above another structure of this formula, one from the Materials Project in space group Pnma.", "In r²SCAN+rVV10, a gap as narrow as this crystal's is often half the real one, or less."]}, "run_times": {"this_property": ["HSE06 single point with band energies, 4 runs (2 atoms, 7×7×7 k-mesh): from 10 s (bands at 6 k-points) to 15 s (bands at 11 k-points) on 16 vCPUs (AMD EPYC), summing to 48 s.", "r²SCAN+rVV10 single point with independent-particle optics (2 atoms, 600 k-points, 26 bands, k·p interpolation between the k-points): 15 s on 4 vCPUs (AMD EPYC).", "r²SCAN+rVV10 single point with independent-particle optics (2 atoms, 600 k-points, 1 k-point for the optics, 4 empty bands): 7 s on 4 vCPUs (AMD EPYC).", "Together these used 14 vCPU-minutes."]}}